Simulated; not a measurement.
{"formula": "SrZrRh", "space_group": "P4/nmm", "property": "plasma frequency and Fermi velocity", "method": {"name": "r²SCAN", "program": "The DFT code and BoltzTraP2 26.3.1", "known_error": "In our tests on 28 metals, its plasma frequencies missed the measured ones by 13% in the median and were mostly too high, most of all in the magnets Fe and FeSn, at 1.7 and 2.6 times the measured."}, "notes": ["BoltzTraP2 interpolated the bands from 5523 irreducible k-points. The sums over the Fermi surface are at 300 K, without spin–orbit coupling. The plasma frequency is Drude's, unscreened. All electrons are taken to have one mean free path λ, which isn't calculated. Correlations that make electrons heavier are left out."], "structure": {"origin_choice": 2, "cell": {"a": 4.64, "c": 7.528}, "sites": [["Sr", "2c", 0.25, 0.25, 0.36], ["Zr", "2a", 0.75, 0.25, 0], ["Rh", "2c", 0.25, 0.25, 0.8254]], "relaxed_in": "r²SCAN", "starting_structure": "a calculated one from the Alexandria database"}, "values": {"plasma_frequency_eV": 2.79, "rms_fermi_velocity_1e5_m_per_s": 2.7, "resistivity_times_mean_free_path_1e-16_ohm_m2": 19.9, "lowest_plasma_frequency_eV": 1.11, "highest_plasma_frequency_eV": 3.32, "resistivity_times_mean_free_path_along_best_axis_1e-16_ohm_m2": 14.2, "resistivity_times_mean_free_path_along_worst_axis_1e-16_ohm_m2": 107}, "ground_state": {"method": "r²SCAN", "program": "dft", "energy_above_hull_meV_per_atom": 103, "magnetic_order": "none"}, "notes_on_the_results": {"notes": ["The plasma frequency is 3.32 eV in the ab plane and 1.11 along c, with a root mean square of 2.79. On their own k-mesh, these sums have 1.10 states per eV and atom at the Fermi level.", "The resistivity times λ is 14.2 × 10⁻¹⁶ Ω m² in the ab plane and 107 along c, with a harmonic mean of 19.9."]}, "run_times": {"this_property": ["r²SCAN single point with band energies, 2 runs (6 atoms, 294 k-points): 12 s (bands at 56 k-points) and 13 s (bands at 128 k-points) on 4 vCPUs (AMD EPYC).", "r²SCAN single point with band energies, 11 runs (6 atoms, 294 k-points): from 7 s (bands at 315 k-points) to 34 s (bands at 1,841 k-points) on 16 vCPUs, summing to 2.9 min.", "BoltzTraP2, band interpolation and Boltzmann transport, 5 runs (6 atoms, 5 bands): from 3 s (56 irreducible k-points) to 26 s (2,025 irreducible k-points) on 4 vCPUs (Intel Xeon), summing to 41 s.", "BoltzTraP2, band interpolation and Boltzmann transport (6 atoms, 5 bands, 5,523 irreducible k-points): 2.5 min on 32 vCPUs (AMD EPYC).", "Together these used 2.2 vCPU-hours."]}}